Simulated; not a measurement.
{"material": "amorphous Ge₄₄Si₂₂Se₃₄", "nominal_atomic_percent": {"Ge": 44.0, "Se": 34.0, "Si": 22.0}, "how_its_cells_were_made": "A learned potential (a NEP) cooled 6 melts of about 100 atoms (starting temperature 1200 K) at 0.7 K/ps, under 0.3 GPa, and another, PET-MAD, annealed them. VASP, in r²SCAN+rVV10 without spin, then relaxed each glass's atoms and volume at 0 K. The melts were cooled under a load, which was chosen to bring six trial glasses near their measured densities. So fast a quench leaves more disorder than a real glass has, and the composition may really crystallise or unmix.", "cell": "Number 6 of 6. One cell's values scatter about the glass's.", "atoms_in_the_cell": {"Ge": 44, "Se": 34, "Si": 22}, "structure": {"method": "A learned potential's quench, last relaxed in r²SCAN+rVV10 by our DFT code.", "cubic_cell_side_angstrom": 13.474, "positions_angstrom": {"Ge": [[6.64, 0.25, 6.29], [5.83, 3.91, 5.26], [8.4, 11.83, 11.73], [5.41, 1.6, 4.68], [10.35, 10.29, 3.5], [5.61, 10.03, 6.49], [8.67, 1.64, 6.06], [10.26, 1.85, 7.83], [8.59, 3.52, 2.62], [11.84, 4.94, 0.38], [13.05, 5.19, 8.09], [1.95, 2.84, 12.99], [12.64, 4.3, 10.35], [3.78, 4.87, 4.3], [5.87, 8.49, 2.46], [1.14, 12.17, 11.73], [9.55, 5.4, 6.61], [6.57, 8.61, 8.51], [2.51, 6.04, 1.26], [4.09, 7.85, 0.48], [2.97, 12.21, 4.2], [9.34, 6.32, 10.48], [7.21, 11.54, 5.39], [0.67, 6.06, 11.46], [9.47, 8.42, 0.35], [9.68, 11.64, 5.48], [8.27, 3.87, 5.1], [12.57, 0.81, 4.16], [7.95, 7.75, 11.99], [2.14, 4.93, 7.73], [6.06, 5.98, 8.36], [1.84, 3.33, 5.05], [4.89, 5.65, 10.51], [6.12, 0.71, 2.49], [0.63, 8.45, 12.38], [10.6, 4.49, 11.69], [5.74, 6.75, 12.52], [6.15, 4.92, 0.6], [2.66, 11.74, 9.6], [10.27, 10.55, 12.83], [11.34, 11.12, 7.31], [8.39, 9.06, 2.42], [6.33, 2.07, 9.16], [0.22, 11.98, 3.95]], "Se": [[0.13, 0.79, 6.47], [11.09, 3.93, 2.6], [12.93, 10.36, 5.58], [4.02, 0.44, 1.32], [0.28, 1.11, 12.66], [13.39, 6.14, 4.23], [3.17, 1.14, 5.34], [1.05, 2.58, 2.75], [2.1, 11.31, 0.36], [9.81, 0.37, 4.3], [12.26, 0.11, 9.98], [7.25, 9.8, 10.9], [5.19, 3.67, 7.58], [6.37, 12.79, 12.57], [8.8, 8.9, 7.52], [4.99, 10.68, 2.21], [3.44, 10.98, 6.45], [2.44, 8.75, 3.91], [8.86, 12.8, 9.57], [9.53, 1.16, 13.44], [11.03, 9.84, 10.67], [11.47, 3.86, 6.67], [3.83, 9.8, 10.74], [2.03, 1.66, 9.33], [5.83, 7.94, 4.99], [5.36, 0.08, 8.3], [8.58, 11.49, 1.87], [3.02, 7.23, 7.29], [0.68, 10.34, 8.94], [11.79, 11.98, 0.48], [12.25, 7.49, 8.0], [9.87, 7.06, 4.76], [8.03, 4.68, 9.31], [7.91, 5.77, 1.94]], "Si": [[5.24, 3.26, 10.94], [1.14, 7.34, 2.69], [12.5, 10.62, 2.22], [13.24, 10.27, 11.01], [2.91, 3.15, 10.85], [7.23, 1.07, 0.35], [4.17, 4.47, 1.98], [0.06, 1.93, 10.46], [2.8, 9.47, 12.69], [0.79, 4.87, 0.0], [8.91, 2.73, 11.81], [2.54, 5.37, 10.14], [11.3, 6.19, 3.28], [10.03, 7.14, 8.3], [11.38, 7.17, 1.14], [8.69, 1.65, 9.69], [6.72, 3.05, 12.72], [3.03, 2.47, 1.59], [3.61, 7.16, 5.09], [11.85, 0.05, 7.69], [6.67, 11.93, 3.09], [13.23, 8.57, 1.2]]}}, "density": {"method": "The volume that VASP's r²SCAN+rVV10 gave after the learned potential's quench.", "known_error": "It was about 4% under the measured density in 32 chalcogenide glasses and films.", "g_per_cm3": 4.41}, "thermal_conductivity": {"method": "Calculated by the harmonic theory of Allen and Feldman, in r²SCAN+rVV10 without spin, by our plane-wave PAW DFT code. That relaxed the cell's atoms again at its volume, to 0.003 eV/Å, and found its force constants by perturbation theory, at 300 eV and Γ. They were interpolated to 4×4×4 wavevectors. The long-ranged forces of the Born charges are left out in this cell, where the filled and empty levels at that k-point, which may be a defect's, lie within 0.5 eV, and the levels there are smeared by 0.05 eV. A mode's diffusivity sums its couplings to the others by the heat flux, and we gave that sum's delta function a Gaussian's standard deviation of 0.53 meV, which is four spacings of the lower half of the modes. The modes have Bose–Einstein statistics, and the structure is frozen at every temperature. Anharmonicity, the long free paths of sound waves, any electrons' heat and a film's interfaces are left out.", "known_error": "It usually reads low, and it failed its check on changes. For about 35 chalcogenide glasses and films at room temperature, it gave a median of about 0.75 of the measured value, and 0.6 to 1.15 for eight in ten. Most bulk selenides read about 0.7, as did Ge₂Sb₂Te₅, the best-measured film, while one laboratory's films and two Te-rich glasses mostly read high. It followed the changes among bulk Ge–Ga–Se glasses, but among like tellurides it did worse than assuming none. Other temperatures are unchecked, and many such glasses soften or crystallise below 600 K.", "at_300_k_w_per_m_k": 0.245, "along_x_y_and_z_at_300_k_w_per_m_k": [0.272, 0.227, 0.238], "by_temperature_w_per_m_k": {"100 K": 0.21, "150 K": 0.23, "200 K": 0.238, "250 K": 0.243, "300 K": 0.245, "400 K": 0.248, "500 K": 0.249, "600 K": 0.25}}, "run_times": ["r²SCAN+rVV10 relaxation, perturbation theory and Allen–Feldman sums in our DFT code (100 atoms): 812 s on 16 vCPUs (AMD EPYC)."]}